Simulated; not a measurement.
{"formula": "KAg2SbS4", "space_group": "I-42m", "property": "an insulator's band gap by Slater's half-occupation idea, a semilocal stand-in for GW", "method": {"name": "the DFT-1/2 method, starting from the crystal as relaxed in r²SCAN+rVV10", "program": "VASP 6.6.1; Quantum ESPRESSO 7.5 for the free atoms' tabulated potentials", "run_in": "PBEsol-1/2", "in_general": "Ferreira, Marques and Teles's method (2008) adds to PBEsol the change in an atom's potential on losing half an electron, cut off to give the widest gap. It is self-consistent, without spin–orbit coupling. Against Tran and Blaha's measured gaps (2017), ours average 0.3 eV too wide for 32 semiconductors (at worst 1.0), and too narrow for five wide-gap oxides (0.5), seven wide-gap halides (1.0), and copper(I) oxide and halides (0.9). Quantum ESPRESSO's atomic code gives that change in the potential, and VASP the levels. Our own scripts trim the change, add it to the PAW data, choose the shells and radii, and find the band edges.", "caveats": ["Its base functional and its rule for d shells were kept here partly because the alternatives overshot measured gaps further, and this crystal may have been among those compared."]}, "caution": "Some of these results are doubtful; see the notes after them.", "values": {"band_gap_in_PBEsol-1/2_in_eV": 1.15, "excess_of_the_least_direct_gap_over_the_band_gap_in_PBEsol-1/2_in_eV": 0.46}, "structure": {"cell": {"a": 6.865, "c": 8.349}, "sites": [["K", "2a", 0, 0, 0], ["Ag", "4d", 0, 0.5, 0.25], ["Sb", "2b", 0, 0, 0.5], ["S", "8i", 0.1996, 0.1996, 0.3409]], "relaxed_in": "r²SCAN+rVV10", "starting_structure": "a measured one from the Crystallography Open Database"}, "notes_on_the_results": {"notes": ["Band gap in PBEsol-1/2, by VASP, on the structure that r²SCAN+rVV10 gave: 1.15 eV, indirect, from the zone-boundary point k = (0, 0, 1) to Γ. The least direct gap is 1.61 eV, at the zone-boundary point k = (0, 0, 1). Here k is in the reciprocal axes of the conventional cell.", "In plain PBEsol, the valence top's projection on the atoms' orbitals is 54% S p and 42% Ag d. Half an electron was taken from each of S 3p and Ag 4d.", "The radii were scanned on a coarser k-mesh, where plain PBEsol gives a gap of 0.15 eV. With S 3p's potential cut off at 1.63, 1.91 and 2.24 Å, the gap is 1.08, 1.15 and 1.08 eV, against 0.54 without it, so 1.91 Å was taken. With Ag 4d's potential cut off at 1.11, 1.30 and 1.53 Å, the gap is 1.09, 1.15 and 1.09 eV, against 0.46 without it, so 1.31 Å was taken, at the peak of a curve through those.", "With the correction, the projection is 56% S p and 42% Ag d at the valence top, and 42% S p, 27% Sb s and 18% S s at the conduction bottom. Both edges have much S p in them. The correction lowers all of a shell's orbitals alike, so the method is unreliable for such a gap.", "Band gap in r²SCAN+rVV10 itself, by our DFT code in the ground state: 0.59 eV, indirect, from the zone-boundary point k = (0, 0, 1) to Γ."], "on_the_method": {"caveats": ["With the correction, the projection is 56% S p and 42% Ag d at the valence top, and 42% S p, 27% Sb s and 18% S s at the conduction bottom. Both edges have much S p in them. The correction lowers all of a shell's orbitals alike, so the method is unreliable for such a gap."]}}, "run_times": {"this_calculation": ["VASP, PBEsol-1/2 ground state and band-edge search, with the coarser runs that choose the correction (8 atoms, 5×5×5 k-mesh): 4.6 min on 16 vCPUs (Intel Xeon)."]}}